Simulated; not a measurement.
{"formula": "Er", "space_group": "P6_3/mmc", "property": "the elastic constants, and the bulk, shear and Young's moduli", "method": {"name": "small strains, starting from the crystal as relaxed in PBE", "program": "our DFT code", "run_in": "PBE", "as_run": ["Our DFT code strained the relaxed crystal, in PBE."], "in_general": "The cell is strained slightly along each independent direction, its atoms are relaxed, and the elastic constants are read from the stresses, in the ground state's own method and magnetic order. The moduli are Hill's means for a dense polycrystal at 0 K. They say how a perfect crystal gives at first, and nothing of when it yields or breaks. Our DFT code, VASP or ABINIT gives the forces and stresses, and our own scripts fit the constants to them. Outside our DFT code they also relax the atoms, and they correct VASP's stress for its cutoff.", "caveats": ["Our PAW files hold the 4f electrons of Er in the core, as those of a trivalent ion, so its 4f moments and levels are left out unless a method treats that shell by name."]}, "notes": ["Our DFT code strained the relaxed crystal, in PBE."], "structure": {"cell": {"a": 3.583, "c": 5.558}, "sites": [["Er", "2c", "1/3", "2/3", 0.25]], "relaxed_in": "PBE", "starting_structure": "a measured one from the Crystallography Open Database"}, "values": {"bulk_modulus_in_GPa": 44, "shear_modulus_in_GPa": 30, "Young's_modulus_in_GPa": 73}, "notes_on_the_results": {"notes": ["Elastic constants in GPa (atoms relaxed under strains of about 2%, x along a and y in the plane of a and b): C₁₁ = 84.6, C₁₂ = 25.9, C₁₃ = 22.5, C₃₃ = 88.8, C₄₄ = 28.8.", "A polycrystal, by Hill's mean: bulk modulus 44.4 GPa, shear modulus 29.8 GPa, Young's modulus 73.1 GPa, Poisson's ratio 0.23."]}, "run_times": {"this_calculation": ["Our DFT code, PBE relaxation in a fixed cell for the elastic constants, 2 runs (2 atoms, 7,935 k-points, 1 step): 3 s each on 4 vCPUs (AMD EPYC).", "Our DFT code, PBE relaxation in a fixed cell for the elastic constants, 2 runs (2 atoms, 7,935 k-points, 3 steps): 22 to 24 s each on 16 vCPUs (Intel Xeon).", "Together these used 13 vCPU-minutes."]}}